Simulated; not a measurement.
{"formula": "Y2MnFe", "space_group": "R3m", "property": "plasma frequency and Fermi velocity", "method": {"name": "r²SCAN+rVV10", "program": "The DFT code and BoltzTraP2 26.3.1", "known_error": "In our tests on 28 metals, its plasma frequencies missed the measured ones by 13% in the median and were mostly too high, most of all in the magnets Fe and FeSn, at 1.7 and 2.6 times the measured."}, "notes": ["BoltzTraP2 interpolated the bands from 1572 irreducible k-points. The sums over the Fermi surface are at 300 K, without spin–orbit coupling. The plasma frequency is Drude's, unscreened. All electrons are taken to have one mean free path λ, which isn't calculated. Correlations that make electrons heavier are left out.", "These are the figures of the magnetic order that is given, and can change much with that order.", "The remaining notes are on the crystal's structure and ground state.", "r²SCAN puts the magnetic metals Cr, Fe and Co too low in energy beside many of their compounds, so one that has been made can seem unstable, most of all where that element is among its competing phases.", "r²SCAN+rVV10 can give a metal moments that are too large, or that the real one lacks, and can choose the wrong order."], "caution": "The crystal's structure or ground state is in some doubt; see the notes after the results.", "values": {"plasma_frequency_eV": 2.34, "rms_fermi_velocity_1e5_m_per_s": 2.53, "resistivity_times_mean_free_path_1e-16_ohm_m2": 24.9, "lowest_plasma_frequency_eV": 1.53, "highest_plasma_frequency_eV": 2.66, "resistivity_times_mean_free_path_along_best_axis_1e-16_ohm_m2": 19.0, "resistivity_times_mean_free_path_along_worst_axis_1e-16_ohm_m2": 66.5, "spin_polarisation_of_current_percent": 13}, "structure": {"cell": {"a": 3.887, "c": 21.746}, "sites": [["Y", "3a", 0, 0, 0], ["Y", "3a", 0, 0, 0.1892], ["Mn", "3a", 0, 0, 0.4258], ["Fe", "3a", 0, 0, 0.7654]], "relaxed_in": "r²SCAN+rVV10", "starting_structure": "a calculated one from the Alexandria database"}, "ground_state": {"method": "r²SCAN+rVV10", "program": "dft", "energy_above_hull_meV_per_atom": 219, "magnetic_order": "ferrimagnetic", "kind_of_order_is_decided_in_this_method": false}, "notes_on_the_results": {"notes": ["The plasma frequency is 2.66 eV in the ab plane and 1.53 along c, with a root mean square of 2.34.", "The resistivity times λ is 19.0 × 10⁻¹⁶ Ω m² in the ab plane and 66.5 along c, with a harmonic mean of 24.9.", "The mean plasma frequency is 1.76 eV for the majority spin and 1.54 eV for the minority spin, which add in squares. In these sums the two spins have 0.28 and 0.50 states per eV and atom, with root-mean-square velocities of 3.16 and 2.09 × 10⁵ m/s. With one relaxation time, the current's spin polarisation is 13%, in favour of the majority spin.", "The remaining notes are on the crystal's structure and ground state.", "The magnetic order is undecided, since the lowest states are too close to rank with confidence."]}, "run_times": {"this_property": ["r²SCAN+rVV10 single point with band energies, 8 runs (4 atoms, 2,704 k-points, spin-polarised): from 25 s (bands at 264 k-points) to 39 s (bands at 786 k-points) on 16 vCPUs (AMD EPYC), summing to 4.3 min.", "BoltzTraP2, band interpolation and Boltzmann transport, 4 runs (4 atoms, 7 bands): from 4 s (98 irreducible k-points) to 20 s (1,572 irreducible k-points) on 4 vCPUs (AMD EPYC), summing to 36 s.", "Together these used 71 vCPU-minutes."]}}